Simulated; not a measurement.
{"formula": "Ba2ZrTiS6", "space_group": "R-3m", "property": "Seebeck coefficient against doping and temperature", "of": {"carriers": "electrons"}, "method": {"name": "Boltzmann equation at a constant relaxation time, on r²SCAN's bands with spin–orbit coupling", "program": "The DFT code and BoltzTraP2 26.3.1", "known_error": "In our tests on 18 doped crystals with gaps under 1 eV in r²SCAN, it missed 76 measured coefficients by 24 μV/K in the median, and nine in ten by under 100. Our checks add no k-points between the lines that a note describes, so a value can occasionally be off by several times what they show, above all where many bands cross near an edge, as in a supercell."}, "notes": ["The undoped values hang on the gap, and the coefficient above all on the assumption that electrons and holes have the same relaxation time.", "Each mass is that of one parabolic band with as many electrons and the same conductivity or Seebeck coefficient. Those are of the electrons alone, and count the undoped crystal's own among them.", "The values without an axis are for grains of all orientations side by side.", "While one sign of carrier conducts, the coefficient depends on how the relaxation time changes with energy, and not on its length. The second set of values has scattering in proportion to the density of states, which in doped crystals missed measurements by more, nearly always falling short, and sometimes had the wrong sign.", "Doping only moves the Fermi level in the static crystal's bands, which is crude at 10²¹ per cm³. Phonon drag and polarons are left out, and whether the crystal can be so doped or so heated isn't calculated."], "caution": "Some of these results are doubtful; see the notes after them.", "structure": {"cell": {"a": 6.932, "c": 35.149}, "sites": [["Ba", "6c", 0, 0, 0.1271], ["Ba", "6c", 0, 0, 0.2918], ["Zr", "6c", 0, 0, 0.4128], ["Ti", "3a", 0, 0, 0], ["Ti", "3b", 0, 0, 0.5], ["S", "18h", 0.1618, 0.8382, 0.0397], ["S", "18h", 0.1646, 0.8354, 0.459]], "relaxed_in": "r²SCAN", "starting_structure": "a calculated one from the Alexandria database"}, "values": {"net_doping_per_cm3": [1e+18, 1e+19, 1e+20, 1e+21], "seebeck_coefficient_microvolt_per_K": {"300 K": [-290, -149, -52, -40], "600 K": [-102, -180, -112, -69], "900 K": [-59, -95, -160, -92]}, "seebeck_coefficient_with_scattering_by_density_of_states_microvolt_per_K": {"300 K": [-251, -92, -6, 3], "600 K": [-172, -143, -26, 22], "900 K": [-126, -121, -56, 22]}, "seebeck_coefficient_by_axis_microvolt_per_K": {"a": {"300 K": [-276, -145, -49, -52], "600 K": [-47, -156, -112, -88], "900 K": [-11, -53, -163, -111]}, "c": {"300 K": [-311, -155, -57, -18], "600 K": [-203, -217, -113, -33], "900 K": [-149, -166, -156, -53]}}, "conductivity_over_relaxation_time_1e18_per_ohm_m_s": {"300 K": [0.1, 0.84, 5.6, 30], "600 K": [0.56, 0.9, 5.2, 27], "900 K": [1.8, 1.9, 4.6, 25]}, "conductivity_over_relaxation_time_by_axis_1e18_per_ohm_m_s": {"a": {"300 K": [0.096, 0.77, 4.7, 28], "600 K": [0.55, 0.81, 4.3, 26], "900 K": [1.7, 1.8, 4.0, 25]}, "c": {"300 K": [0.12, 1.0, 7.5, 32], "600 K": [0.59, 1.1, 6.8, 28], "900 K": [1.9, 2.1, 5.8, 24]}}, "undoped_seebeck_coefficient_microvolt_per_K": {"300 K": -148, "600 K": -83, "900 K": -55}, "undoped_seebeck_coefficient_with_scattering_by_density_of_states_microvolt_per_K": {"300 K": -298, "600 K": -174, "900 K": -126}, "undoped_seebeck_coefficient_by_axis_microvolt_per_K": {"a": {"300 K": -82, "600 K": -24, "900 K": -5}, "c": {"300 K": -285, "600 K": -195, "900 K": -146}}, "undoped_conductivity_over_relaxation_time_1e18_per_ohm_m_s": {"300 K": 0.039, "600 K": 0.54, "900 K": 1.7}, "undoped_conductivity_over_relaxation_time_by_axis_1e18_per_ohm_m_s": {"a": {"300 K": 0.04, "600 K": 0.54, "900 K": 1.7}, "c": {"300 K": 0.038, "600 K": 0.56, "900 K": 1.8}}, "undoped_carriers_of_each_sign_per_cm3": {"300 K": 3e+17, "600 K": 5.5e+18, "900 K": 2.3e+19}, "fermi_level_above_the_conduction_band_bottom_eV": {"300 K": [-0.03, 0.05, 0.21, 0.47], "600 K": [-0.03, 0.01, 0.18, 0.46], "900 K": [-0.01, 0.01, 0.14, 0.43]}, "conductivity_mass_in_electron_masses": {"300 K": [0.31, 0.33, 0.5, 0.95], "600 K": [0.4, 0.41, 0.55, 1.0], "900 K": [0.54, 0.55, 0.64, 1.1]}, "seebeck_mass_in_electron_masses": {"300 K": [0.27, 0.28, 0.38, 1.3], "600 K": [0.32, 0.33, 0.45, 1.2], "900 K": [0.45, 0.46, 0.56, 1.1]}, "highest_power_factor_over_relaxation_time_1e10_W_per_m_K2_s": {"300 K": 5.6, "600 K": 13, "900 K": 21}, "doping_at_that_power_factor_per_cm3": {"300 K": 7e+20, "600 K": 8e+20, "900 K": 7e+20}, "seebeck_coefficient_at_that_power_factor_microvolt_per_K": {"300 K": -49, "600 K": -77, "900 K": -104}, "with_a_coefficient_of_at_least_100_microvolt_per_K": {"highest_power_factor_over_relaxation_time_1e10_W_per_m_K2_s": {"300 K": 1.9, "600 K": 7.3}, "doping_at_that_power_factor_per_cm3": {"300 K": 1e+19, "600 K": 2e+20}, "seebeck_coefficient_at_that_power_factor_microvolt_per_K": {"300 K": -133, "600 K": -100}}, "gap_of_these_bands_eV": 0.17}, "ground_state": {"method": "r²SCAN", "program": "dft", "energy_above_hull_meV_per_atom": 41, "magnetic_order": "none"}, "notes_on_the_results": {"notes": ["The undoped crystal's own electrons and holes change the coefficient by 10 μV/K or more up to 10¹⁸ per cm³ at 300 K, up to 10¹⁹ at 600 K and up to 10²⁰ at 900 K, and the second set's often at heavier doping and lower temperature too. Those values hang on the gap, and on giving electrons and holes the same relaxation time. r²SCAN usually makes a gap too narrow. HSE06 gives these bands a gap of 0.64 eV.", "The bands have a gap of 0.17 eV, against a gap of 0.17 eV without spin–orbit coupling.", "Within 0.3 eV of their bottom, the conduction bands have minima at Γ (one valley).", "The sums count the calculated bands' states within 1.2 eV of the band edges, with BoltzTraP2's limit on the Fermi function's argument (fd._FD_XMAX) set to 60. For the second set, our script finds the mean squared velocity at each energy in bins of 0.005 meV, on up to eight randomly shifted k-meshes.", "BoltzTraP2 interpolated the bands from 194 k-points that symmetry leaves distinct, and misses further points near the edges by about 1 meV. The crystal's lattice planes lie up to 11.7 Å apart, so each k-point near a band edge was put on a line of 12 across the zone, at right angles to those planes. As a check, the sums were repeated with lines of half as many, and with a Fourier series that is smoother from one line to the next, and on a coarser mesh of the interpolated bands, each time with other random shifts. That changes the given tables of Seebeck coefficients and conductivities by 2% or less, with a coefficient's size taken as at least 86 μV/K and at most 500.", "The highest power factor is sought among the dopings of 10¹⁷ to 10²¹ per cm³ that give the coefficient the carriers' own sign, and leave the Fermi level within 0.5 eV of the gap. At 300 and 600 K its coefficient is under 100 μV/K in size, so the carriers' own conduction of heat would leave a poor thermoelectric.", "The remaining notes are on the crystal's structure and ground state.", "In r²SCAN, a gap as narrow as this crystal's is often half the real one, or less."]}, "run_times": {"this_property": ["r²SCAN+SOC single point with band energies, 3 runs (20 atoms, 49 k-points): from 31 s (bands at 16 k-points) to 1.7 min (bands at 71 k-points) on 16 vCPUs (Intel Xeon), summing to 2.8 min.", "r²SCAN+SOC single point with band energies (20 atoms, 49 k-points, bands at 121 k-points): 8.0 min on 16 vCPUs (Intel Xeon).", "BoltzTraP2, band interpolation and Boltzmann transport, 4 runs (20 atoms, 16 bands): from 12 s to 51 s (both of those: 194 irreducible k-points) on 4 vCPUs (Intel Xeon), summing to 90 s.", "BoltzTraP2, band interpolation and search for valleys (20 atoms, 16 bands, 79 irreducible k-points): 2 s on 4 vCPUs (AMD EPYC).", "Together these used 3.0 vCPU-hours."]}}